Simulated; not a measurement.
{"formula": "Na3OBr", "space_group": "Pm-3m", "property": "spin–orbit splittings at the band edges", "method": {"name": "r²SCAN with spin–orbit coupling", "program": "dft", "known_error": "In our tests on 11 semiconductors with no atom heavier than tellurium, r²SCAN's split-off energies were typically 5% under the measured ones (in Carrier and Wei, arXiv:cond-mat/0403409), while its gaps are usually too narrow, and its spin splittings have had only one test against measurement (Sakano et al., arXiv:1205.3005)."}, "notes": ["The bands, and so the gap, were made self-consistent with spin–orbit coupling, with no atom moved.", "The crystal has an inversion, which with time reversal keeps every level twofold, so no band's spins are split.", "The remaining notes are on the crystal's structure and ground state.", "The gap in r²SCAN is typically 20 to 30% too narrow, by our tests."], "values": {"r²SCAN_gap_without_the_coupling_eV": 2.61, "r²SCAN_gap_with_the_coupling_eV": 2.6, "valence_top_at": "Γ", "conduction_bottom_at": "Γ", "valence_split_off_energy_eV": 0.051, "valence_spin_splitting_meV": 0, "valence_spin_splitting_coefficient_α_eV_Å": 0, "conduction_spin_splitting_meV": 0, "conduction_spin_splitting_coefficient_α_eV_Å": 0}, "structure": {"cell": {"a": 4.536}, "sites": [["Na", "3c", 0, 0.5, 0.5], ["O", "1b", 0.5, 0.5, 0.5], ["Br", "1a", 0, 0, 0]], "relaxed_in": "r²SCAN", "starting_structure": "a calculated one from the Materials Project"}, "ground_state": {"method": "r²SCAN", "program": "dft", "energy_above_hull_meV_per_atom": 0, "magnetic_order": "none"}, "notes_on_the_results": {"notes": ["Without the coupling, the valence edge at Γ is a threefold level. With it, the edge there is fourfold, counting spins, and a twofold level lies 51 meV lower, which is the split-off energy.", "Without the coupling, the conduction edge isn't a threefold level that lies clear of the other bands, so it gets no split-off energy."]}, "run_times": {"this_property": ["r²SCAN+SOC single point with band energies (5 atoms, 5×5×5 k-mesh, with a search for the band edges over many further k-points): 4 s on 16 vCPUs (AMD EPYC)."]}}